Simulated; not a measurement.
{"formula": "Ta2Pt3Se8", "space_group": "Pbam", "property": "point defect", "of": {"defect": "Br on Se's site", "site": ["Se", "4h", 0.0667, 0.3747, 0.5]}, "method": {"name": "HSE06 supercell at one k-point, with the atoms held where r²SCAN left them after a search in PBEsol, and corrected for its size", "program": "VASP 6.6.1, with our DFT code for the band gap and the permittivities, our DFT code for the step to the valence-band top, and pydefect 0.10.1 for the correction", "known_error": "Twenty donors' levels were 0.13 eV from measured ones on average, but the eight deeper than 0.1 eV were 0.3 off and the worst 1.2. Any check of this hybrid's levels against measurement, here or in the notes, used r²SCAN's step from the supercell's highest filled level to the valence-band top. None was repeated with the hybrid's own step, which is used here. That step is calculated in our DFT code, and is taken to be the same in VASP."}, "notes": ["Only the nearest neighbours are listed, so longer bonds may be left out."], "caution": "Some of these results are doubtful; see the notes after them.", "values": {"host_band_gap_eV": 1.17, "stable_charges": [1, 0], "further_charges_may_be_stable": true, "transition_levels": [{"charges": "+1/0", "above_valence_band_eV": null, "below_conduction_band_eV": null}]}, "structure": {"cell": {"a": 11.07, "b": 15.297, "c": 3.587}, "sites": [["Pt", "2a", 0, 0, 0], ["Pt", "4g", 0.1441, 0.2778, 0], ["Ta", "4h", 0.2006, 0.8749, 0.5], ["Se", "4g", 0.0308, 0.8418, 0], ["Se", "4g", 0.2216, 0.9996, 0], ["Se", "4h", 0.0667, 0.3747, 0.5], ["Se", "4h", 0.2347, 0.7085, 0.5]], "relaxed_in": "r²SCAN", "starting_structure": "a calculated one from the Materials Project"}, "ground_state": {"method": "r²SCAN", "program": "our DFT code", "energy_above_hull_meV_per_atom": 0, "magnetic_order": "none"}, "notes_on_the_results": {"notes": ["Charges from +1 to −1 were calculated, in a supercell of 78 atoms whose images lie 10.8 Å apart. There, at one mean-value k-point, away from Γ, VASP relaxed 13 defect structures with PBEsol, and then, with r²SCAN, the best at each charge that the defect held. A relaxation stops, often at its first step in the second functional, once it is predicted to gain under 4 meV more in the first or 8 meV in the second, and that gain is counted. One that runs out of steps may have up to 50 meV left. The size correction (after Kumagai and Oba) uses a static permittivity of 11.7 to 18.6 by axis. Of three sites it is on the one that is lowest at a charge of +1, by 0.01 and 0.17 eV in PBEsol. Its other charges were started only there, and on another site its levels may differ. Of the four sites that Se has, only three were calculated.", "VASP then ran HSE06 on four of the defect's structures and on the perfect cell, with the atoms held. Those are the states that were stable in r²SCAN or might become so, and the hybrid hasn't tested any other charge. The valence-band top is the perfect cell's highest level, moved by HSE06's own step from its k-point to the true top, and the gap of 1.2 eV is HSE06's by our DFT code. These values leave out spin–orbit coupling, which narrows the ground state's gap by 0.05 eV. The step from the perfect cell's highest filled level to the valence-band top is 0.12 eV, by two HSE06 runs in our DFT code on r²SCAN's structures: the perfect supercell at its one k-point, and the crystal's own cell on a k-mesh. Having only one k-point shifts that level, usually downwards through the exact exchange, and counting the step from it cancels that error.", "As the Fermi level rises through the gap, the defect's charge goes from +1 to 0. (+1/0) isn't settled: at a charge of 0, the study in r²SCAN, with self-interaction taken out, traps its electron, and the hybrid binds it less than that study does, and by under 0.6 eV if at all, on a structure from that study. It isn't known whether the defect can turn negative.", "Counting from the valence-band top, the study from r²SCAN's energies, in the same gap, has (+1/0) at 0.85 eV. That study's energy at a charge of 0 isn't plain r²SCAN's, whose self-interaction tends to spread a carrier. The trapped electron's energy is taken from its orbital, as calculated in the same structure without that carrier. Not all of that study's levels are settled.", "At a charge of +1, it has 2 Pt at 2.56 Å and 1 Ta at 2.71 Å, where Se had 2 Pt at 2.48 Å and 1 Ta at 2.58 Å.", "With self-interaction taken out, the study in r²SCAN traps an electron 0.32 eV from the conduction-band bottom, at a charge of 0. Methods can differ by half an eV or more on such a carrier, even on one structure.", "These further numbers aren't settled. A state at a charge of 0 isn't counted, since a carrier is bound less than in r²SCAN with its self-interaction taken out. If it is counted, then by HSE06's own states, at +1, 0 and −1, (+1/0) lies 0.10 eV below the conduction-band bottom.", "No starting structure put a second electron into the first one's distortion, so a state with two may lie lower than any here, which would deepen its level or add one.", "The remaining notes are on the crystal's structure and ground state.", "At its size, the gap in r²SCAN is typically 20 to 40% too narrow, by our tests, and can be under half the real one."]}, "run_times": {"this_property": ["Our DFT code, r²SCAN single point (26 atoms, 20 k-points): 24 s on 4 vCPUs (AMD EPYC).", "Our DFT code, HSE06 single point with band energies (26 atoms, 24 k-points, bands at 2 k-points): 5.2 min on 32 vCPUs (AMD EPYC).", "Our DFT code, HSE06 single point (26 atoms, 24 k-points): 4.2 min on 32 vCPUs (AMD EPYC).", "Our DFT code, r²SCAN single point with band energies (26 atoms, 32 k-points, bands at 4 k-points): 42 s on 4 vCPUs (AMD EPYC).", "Our DFT code, r²SCAN DFPT Γ-point phonons, permittivity and Born charges with their ground state (26 atoms, 40 k-points, further k-points of its own for the field's response): 15 s on one H100 GPU.", "pydefect, finite-size charge corrections, 20 runs: 2 to 4 s each on 4 vCPUs (Intel Xeon), summing to 47 s.", "Our DFT code, HSE06 single point of the perfect supercell for the step to the valence-band top (78 atoms, 1 k-point): 1.7 min on 16 vCPUs (Intel Xeon).", "Our DFT code, HSE06 single point with band edges for the step to the valence-band top (26 atoms, 42 k-points): 2.8 min on 16 vCPUs (Intel Xeon).", "Its runs, timed or not, include those on the perfect crystal, and the semilocal search for the defect's structures."]}}